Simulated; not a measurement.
{"formula": "Li2Tl2USe4", "space_group": "C2/m", "property": "refractive index and optical absorption", "method": {"name": "r²SCAN+rVV10 by independent particles, moved to HSE06's gap, without excitons, local fields, phonons or spin–orbit coupling", "program": "dft", "known_error": "We have no test on magnets, and in our tests on 54 other crystals with direct gaps over 1.2 eV, it missed the refractive index measured below the gap by 3% on average."}, "notes": ["Spin–orbit coupling, which is left out, splits a partly filled f shell, and may change the gap and this spectrum markedly.", "The onsets share the error of HSE06's gap. We have no test on such magnets, and in our tests on four magnetic dioxides of actinides HSE06 missed the measured gap by 0.3 eV on average.", "Coordinates of k are in the reciprocal axes of the conventional cell.", "The remaining notes are on the crystal's structure and ground state.", "A partly filled 5f shell has several states in r²SCAN, and a calculation can end in one that is up to 0.1 eV per atom above the lowest, with another gap and another ranking of the magnetic orders.", "The ground state's moments on uranium are the spins alone, without the orbital moments that spin–orbit coupling brings. The real moments on uranium, and their order, may be quite different, or they may vanish.", "r²SCAN puts the filled 5f levels of uranium too high and the empty ones too low, so the real gap may be much wider than r²SCAN's.", "r²SCAN+rVV10 can choose the wrong magnetic order, or give one to a crystal that really has none."], "caution": "Some of these results are doubtful; see the notes after them.", "values": {"refractive_index_at_long_wavelengths": 2.48, "electronic_permittivity": 6.14, "refractive_index_at_589_nm": 2.62, "refractive_index_at_589_nm_by_polarisation": {"at 3° from a": 2.56, "nearly perpendicular to the ab plane": 2.64, "along b": 2.68}, "birefringence_at_long_wavelengths": 0.063, "birefringence_at_589_nm": 0.113, "abbe_number": null, "onset_of_direct_absorption_at_1_per_μm_eV": 2.64, "onset_above_band_gap_eV": 0.53, "onset_of_direct_absorption_at_10_per_μm_eV": 3.24, "direct_absorption_at_589_nm_per_μm": 0, "efficiency_of_an_ideal_solar_cell_0.5_μm_thick_by_direct_absorption_percent": 7.0}, "structure": {"cell": {"a": 14.113, "b": 4.283, "c": 9.568, "beta": 126.77}, "sites": [["Li", "4i", 0.3064, 0, 0.6319], ["Tl", "4i", 0.3856, 0, 0.2835], ["U", "2a", 0, 0, 0], ["Se", "4i", 0.0892, 0, 0.3537], ["Se", "4i", 0.3408, 0, 0.9268]], "relaxed_in": "r²SCAN+rVV10", "starting_structure": "a calculated one, made by putting other elements into a structure from the Materials Project or the Crystallography Open Database and relaxing it with the learned potential PET-OMat"}, "ground_state": {"method": "r²SCAN+rVV10", "program": "dft", "energy_above_hull_meV_per_atom": 0, "magnetic_order": "ferromagnetic", "kind_of_order_is_decided_in_this_method": false}, "notes_on_the_results": {"notes": ["Every transition is moved up by 1.73 eV, which makes the least direct gap 2.49 eV, as in HSE06. The band gap in HSE06 is 2.11 eV, and without phonons nothing is absorbed between the two.", "The transition across r²SCAN+rVV10's least direct gap, at the zone-boundary point k = (1, 0, 0), is forbidden or nearly so: its Kane energy 2|p|²/m is under 0.01 eV. The first transition at that point whose mean Kane energy is 1 eV or more lies 2.66 eV higher.", "Some polarisation reaches 1 per μm at 2.62 eV, and at 2.86 eV all of them do, a spread of 0.24 eV. The first polarisation lies nearly perpendicular to the ab plane and the last perpendicular to the bc plane, 45° apart.", "Up to 9 eV, the mean ε₂, smoothed by 0.1 eV, has peaks of 2.0 at 3.3 eV and 15 at 6.3 eV.", "The mean index rises by 0.1546 from 656 to 486 nm, for an Abbe number of 10.5, which doesn't count, since the crystal absorbs at or near those wavelengths.", "Sunlight (AM1.5G) offers 12.3 mA/cm² above the band gap of 2.11 eV, of which a film 500 nm thick on a mirror, with no reflection at its front, absorbs 4.3 by direct transitions. With only the radiative loss of a perfect absorber with that gap, a film's efficiency would be 7.0%. With so indirect a gap a real film also absorbs with a phonon's help, as silicon does, and could be far more efficient. That is as uncertain as the absorption near the edge.", "The shift exceeds the gap that it corrects, so the strength of the absorption near the edge is uncertain. Where that absorption is strong, the index is uncertain too, even at long wavelengths. In a magnet one shift for all transitions is crude, and those within an ion's own shell, which colour many such crystals, are missing. With Tl and uranium, spin–orbit coupling could lower the edge by anything from almost nothing to about 1.2 eV, and no value from this spectrum is corrected for that. If p, d or f levels of Tl and uranium form a band edge, spin–orbit coupling mixes them, which can brighten a weak or forbidden transition, though not one that parity forbids, and can shrink the spread between polarisations. r²SCAN+rVV10 misplaces the f levels of uranium, so the transitions from or to them are unreliable.", "The remaining notes are on the crystal's structure and ground state.", "The magnetic order is undecided, since the lowest states are too close to rank with confidence.", "The gap depends on the order: in r²SCAN+rVV10 and on the same k-points, another state, with opposed spins and no net moment, has a gap that is 0.07 eV wider."]}, "run_times": {"this_property": ["HSE06 single point with band energies (9 atoms, 36 k-points, bands at 5 k-points, spin-polarised): 5.4 min on 16 vCPUs (Intel Xeon).", "PBEsol+U single point, 2 runs (9 atoms, 16 k-points, spin-polarised): 17 to 32 s each on 4 vCPUs (Intel Xeon).", "PBEsol+U search for the lowest filling of the orbitals (9 atoms, 16 k-points, spin-polarised, light settings): 5.3 min on 4 vCPUs (Intel Xeon).", "HSE06 single point with band energies, with its SCF unconverged, 2 runs (9 atoms, 36 k-points, bands at 5 k-points, spin-polarised): 67 s to 2.2 min each on 16 vCPUs (Intel Xeon).", "r²SCAN+rVV10 single point with independent-particle optics, 2 runs (9 atoms, 192 k-points, spin-polarised): 4.5 min (1 k-point for the optics, 27 empty bands) and 10 min (55 empty bands, k·p interpolation between the k-points) on 16 vCPUs (Intel Xeon).", "Together these used 6.6 vCPU-hours."]}}